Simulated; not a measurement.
{"fragment": "cyclo[C(CH3)(NCH3)N(CH3)Si]", "formula": "SiC4H9N2", "face": "Co(0001)", "about": "Part of a network of reactions for the thermal atomic layer deposition of Co on itself. The slab was cut from the crystal at rev-vdW-DF2's lattice (a = 2.478, c = 4.003 Å), and is 6.0 Å thick, with its lowest 50% of atoms held. It's a magnet in rev-vdW-DF2, with up to 1.7 μB on an atom, and the learned potentials that proposed its structures take no spin. In rev-vdW-DF2's tests of this slab with Cl, CO and an adatom, a finer k-mesh than the energies' moved an energy of adsorption by up to 0.02 eV (1.2%), a wider cell (where the site was the same) by 0.01 eV (0.7%), and more held layers by 0.02 eV (0.9%), where the percentages are of those energies' mean size. r²SCAN+rVV10 makes the clean slab a stronger magnet than rev-vdW-DF2 does (1.80 μB an atom against 1.67), and can stand apart on it: counted from CH₄ and H₂, it puts a C atom 0.67 eV higher, against at most 0.13 on the pure metals without spin.", "method": "Plane-wave PAW DFT. rev-vdW-DF2 made the structures and vibrations, from starts that learned potentials proposed, and r²SCAN+rVV10, optB88-vdW and RPBE are single points on those structures. optB88-vdW is close kin to rev-vdW-DF2, so their agreement shows little, and RPBE has no dispersion, so it binds large fragments too weakly. A star marks what is adsorbed. Each fragment is alone in its cell on a clean face, where a film that grows is crowded and rough. Energies are electronic, with no zero-point energy unless they say so. The slab is Co64, with its lowest 32 atoms held, in a cell of 0.85 nm² by 25 Å, with a dipole correction. Its k-mesh is 2×2 shifted for structures and 3×3 shifted for energies, which are extrapolated from a Gaussian smearing of 0.2 eV. Each energy had a search for lower electronic states. rev-vdW-DF2's also tested for a magnet, and the other methods have spin only where it found one. Free molecules and solids were relaxed in rev-vdW-DF2 too, in cells and meshes of their own, and each method has one cutoff for them and the slab. Atoms count as bonded within 1.22 times the sum of their covalent radii plus 0.1 Å, and hollows of different stacking aren't told apart. Wavenumbers are with the slab held still, so by the reduced mass the stretch of a bond to one of its atoms is too low, by up to about half where that atom is much the lighter.", "search": "The learned potential PET-MAD relaxed 112 starts, which were made by docking it at random sites. It then tried 96 changes to the lowest. Another learned potential relaxed 144 more starts. DFT relaxed 2 of the proposed structures.", "known_errors": ["Against 9 binding energies of H, O and small molecules on Ru, Rh and Ir, derived from measurements, the mean absolute error was 0.33 eV (29% of the mean size) in rev-vdW-DF2, 0.49 (43%) in r²SCAN+rVV10, 0.33 (29%) in optB88-vdW and 0.29 (25%) in RPBE. In rev-vdW-DF2, all of them were too strong. RPBE's error is mostly that of NH₃ and two alkanes, which it binds too weakly or not at all. In rev-vdW-DF2, 7 differences between them of over 0.2 eV (0.61 on average) were 25% off, and 100% had the right sign. So rev-vdW-DF2 missed our pass mark (0.2 eV and 25%, with differences under 50% off and 85% right in sign). Trends between faces are barely tested. No measured case had a halogen, a precursor or a large ligand, or was on Mo or a compound.", "A random 75 early fragments were searched again, about three times as hard and from another seed. In rev-vdW-DF2 that found a state over 0.1 eV lower (3% of a mean formation energy) in 6 of them, by at most 0.8 eV. The larger ones among them had had about 50 to 65 starts on PET-MAD, where later ones have 112."], "first_starts_that_became_something_else_on_PET-MAD": {"SiN(C(CH3)(NCH3))(CH3)*": 49, "[CH3][N]1[Si]2[N]([CH3])[C]12[CH3]*": 18, "SiC(CH3)(NCH3)2*": 9, "Me-amd* + Si*": 8, "others": 8}, "formation_energy_eV": {"reaction": "4 CH4(g) + 2 NH3(g) + SiH4(g) → cyclo[C(CH3)(NCH3)N(CH3)Si]* + 8.5 H2(g)", "rev-vdW-DF2": 3.01, "r²SCAN+rVV10": 3.86, "optB88-vdW": 3.06, "RPBE": 5.8, "range": "2.79 eV, 71% of their mean size (0.85 eV without RPBE)", "signs": "agree"}, "in_rev-vdW-DF2": {"bonded": "N to 2 Co; C to 1 Co; Si to 3 Co", "bonds_to_the_slab_Å": {"N5–Co(s)": [1.96, 2.01], "C6–Co(s)": [2.07], "Si11–Co(s)": [2.19, 2.19, 2.35]}, "own_bonds_Å": {"C1–N5": 1.48, "N5–C6": 1.46, "C6–C7": 1.53, "C6–Si11": 2.35, "C6–N12": 1.48, "Si11–N12": 1.71, "N12–C13": 1.45}, "bader_charge_e": -0.15, "bader_charges_e": {"C1": 0.3, "N5": -1.0, "C6": 0.42, "C7": 0.01, "Si11": 1.14, "N12": -1.43, "C13": 0.36}, "work_function_eV": {"clean": 5.21, "with_it": 3.9}, "d_band_centre_of_the_bonded_atoms_when_clean_eV": -1.39, "moment_of_the_cell_μB": {"clean": 106.89, "with_it": 104.5}, "largest_move_of_a_slab_atom_Å": 0.13, "wavenumbers_cm-1": "76 107 114 138 155 165 191 216 235 243 251 266 286 306 337 453 509 612 681 767 805 979 997 1035 1060 1069 1091 1117 1143 1212 1331 1375 1389 1399 1402 1424 1434 1435 1460 2837 2880 2904 2911 2942 2961 2966 3001 3004", "structure_Å": "C1 0.00 0.00 2.74; H2 -0.49 0.71 3.43; H3 0.89 0.49 2.33; H4 0.33 -0.89 3.30; N5 -0.92 -0.38 1.65; C6 -2.19 -0.94 2.08; C7 -3.15 0.05 2.74; H8 -2.76 0.39 3.72; H9 -3.28 0.96 2.14; H10 -4.13 -0.41 2.91; Si11 -2.56 -3.23 1.65; N12 -2.08 -2.17 2.90; C13 -2.13 -2.19 4.35; H14 -1.33 -1.57 4.79; H15 -3.09 -1.85 4.76; H16 -1.97 -3.23 4.68; Co(s) -1.32 0.71 0.07; Co(s) -0.13 -1.43 0.13; Co(s) -2.65 -1.44 0.12; Co(s) -3.93 -3.63 0.00; Co(s) -1.26 -3.65 -0.06"}, "run_times": ["a search for a fragment's poses with the learned potential PET-MAD (80 atoms): 1,295 s on 16 vCPUs (Intel Xeon).", "relaxations with a learned potential, and not DFT (80 atoms): 36 s on one shared H100.", "rev-vdW-DF2 relaxation of a slab, 3 runs (64 to 80 atoms): 82 to 755 s each on 16 vCPUs (AMD EPYC, Intel Xeon).", "rev-vdW-DF2 single point on a slab, with a search for lower electronic states, 3 runs (64 to 80 atoms): 125 to 431 s each on 16 vCPUs (AMD EPYC, Intel Xeon).", "r²SCAN+rVV10 single point on a slab, with a search for lower electronic states, 2 runs (64 to 80 atoms): 301 to 517 s each on 16 vCPUs (AMD EPYC, Intel Xeon).", "optB88-vdW single point on a slab, with a search for lower electronic states, 2 runs (64 to 80 atoms): 136 to 413 s each on 16 vCPUs (AMD EPYC).", "RPBE single point on a slab, with a search for lower electronic states, 2 runs (64 to 80 atoms): 103 to 138 s each on 16 vCPUs (AMD EPYC).", "rev-vdW-DF2 force constants of an adsorbate by finite differences in the DFT code, 3 runs (80 atoms): 704 to 1,887 s each on 16 vCPUs (AMD EPYC, Intel Xeon)."]}